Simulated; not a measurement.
{"formula": "Cs3ZnCl5", "space_group": "I4/mcm", "property": "relaxed structure and formation energy", "method": {"name": "r²SCAN+rVV10", "program": "dft", "known_error": "On compounds with a large volume per atom in our tests, it missed measured formation enthalpies by 0.06 eV per atom and volumes by 1.7% on average. Its competing phases and elements may have used one too. Put on one zero, their energies agreed within 0.13 meV per atom in nine of ten, but about one magnetic run in fifty ended in another state."}, "notes": ["A learned potential took the relaxation's first steps, and DFT finished it. No distortion of lower symmetry was looked for, except any that an order of spins or orbitals brings, so the crystal may be unstable against one.", "The hull is built from a list of measured and predicted phases of these elements, in the same method. Most of those were relaxed by a learned potential and then loosely by DFT, which in a few left the potential's cell as it was.", "A label such as Cs1 counts that element's sites, in the structure's order.", "The formation energy is relative to bcc Cs, hcp Zn and Cl₂ molecules.", "Our list of phases has no other structure of this formula, so none was compared.", "The gap of a halide in r²SCAN+rVV10 is typically 25 to 35% too narrow, by our tests."], "structure": {"cell": {"a": 9.095, "c": 14.392}, "sites": [["Cs", "4a", 0, 0, 0.25], ["Cs", "8h", 0.161, 0.661, 0], ["Zn", "4b", 0, 0.5, 0.25], ["Cl", "4c", 0, 0, 0], ["Cl", "16l", 0.1423, 0.6423, 0.342]], "relaxed_in": "r²SCAN+rVV10", "before_relaxation": {"source": "a measured one from the Crystallography Open Database", "space_group": "I4/mcm", "cell": {"a": 9.242, "c": 14.493}, "sites": [["Cs", "4a", 0, 0, 0.25], ["Cs", "8h", 0.1658, 0.6658, 0], ["Zn", "4b", 0, 0.5, 0.25], ["Cl", "4c", 0, 0, 0], ["Cl", "16l", 0.1392, 0.6392, 0.3423]]}}, "values": {"formation_energy_eV_per_atom": -2.112, "energy_above_hull_meV_per_atom": 0, "cohesive_energy_eV_per_atom": 3.29, "band_gap_eV": 5.07, "gap_is_direct": true, "least_direct_gap_eV": 5.07, "density_g_per_cm3": 3.58, "volume_Å3_per_atom": 33.07, "magnetic_order": "none", "dimensions_of_bonding": 3, "is_polar": false, "nearest_neighbours_Å": {"Zn–Cl": 2.26, "Cs–Cl": 3.4}, "neighbours": {"Cs1": "10 Cl (2 at 3.60 and 8 at 3.74 Å)", "Cs2": "8 Cl (2 at 3.40, 2 at 3.41 and 4 at 3.58 Å)", "Zn": "4 Cl at 2.26 Å [ZnCl₄ tetrahedron]", "Cl1": "6 Cs (4 at 3.41 and 2 at 3.60 Å)", "Cl2": "1 Zn at 2.26 Å and 5 Cs (1 at 3.40, 2 at 3.58 and 2 at 3.74 Å)"}, "lowest_mixture_of_other_formulas": [{"formula": "Cs2ZnCl4", "space_group": "Pnma", "share_of_atoms": 0.778, "formation_energy_eV_per_atom": -2.043, "structure_is_from": "the Materials Project"}, {"formula": "CsCl", "space_group": "Pm-3m", "share_of_atoms": 0.222, "formation_energy_eV_per_atom": -2.341, "structure_is_from": "the Materials Project"}], "energy_above_that_mixture_meV_per_atom": -2}, "measured": ["Measured at 292 K: a = 9.242 Å and c = 14.493 Å (Fejfarova et al., Acta Crystallographica E, 2007; COD 2213127). The relaxed volume is 3.8% smaller. In the measured cell, the relaxed fractional coordinates put every atom within 0.07 Å of its measured place.", "Measured: volume 34.39 Å³/atom (292 K, diffraction)."], "notes_on_the_results": {"notes": ["The relaxed crystal is itself among the listed phases, one from the Materials Project, and the Materials Project or the COD lists a sample in its space group.", "No moments survive from a start with parallel spins.", "The band gap is direct, at Γ."]}, "run_times": {"relaxation_and_ground_state": ["r²SCAN+rVV10 single point, 2 runs (18 atoms): 16 s (16 k-points, spin-polarised) and 24 s (75 k-points) on 4 vCPUs (AMD EPYC).", "r²SCAN+rVV10 relaxation (18 atoms, 16 k-points, 5 steps): 7 s on 16 vCPUs (AMD EPYC).", "r²SCAN+rVV10 single point with band energies, 2 runs (18 atoms, 16 k-points): 10 s (bands at 17 k-points) and 11 s (bands at 37 k-points) on 16 vCPUs (AMD EPYC).", "Together these used 10 vCPU-minutes."]}}